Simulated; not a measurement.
{"material": "A free film of polar orthorhombic (Pca2₁) ZrO2 with (111) faces, 5 layers of cations thick, at its crystal's own lattice, with 3 × (NH3 taken up) on each face of the cell", "series": ["A free film of polar orthorhombic (Pca2₁) ZrO2 with (111) faces, 5 layers of cations thick, at its crystal's own lattice, with both faces ended alike. What changes is the ending.", "A free film of a compound in the phase polar orthorhombic (Pca2₁) with (111) faces, 5 layers of cations thick, at its crystal's own lattice, with 3 × (NH3 taken up) on each face of the cell. What changes is the compound.", "A free film of ZrO2 with faces that come from the fluorite cube's {111}, 5 layers of cations thick, at its crystal's own lattice, with 3 × (NH3 taken up) on each face of the cell. What changes is the phase and its face.", "A free film of polar orthorhombic (Pca2₁) ZrO2 with (111) faces, 5 layers of cations thick, at its crystal's own lattice, with n × (NH3 taken up) on each face of the cell. What changes is the number n."], "method": "Plane-wave PAW DFT in VASP 6.6.1, with static nuclei and a 600 eV cutoff, on a neutral periodic film of Zr20O40H18N6 with 14 Å of vacuum and a dipole correction. It was cut from the crystal's r²SCAN+rVV10 structure (indexed on a cell of 5.273, 5.062 and 5.085 Å at 90.0°, 90.0° and 90.0°), with a face of 7.175 × 7.310 Å at 60.8°. Energies are on a 1×2 k-mesh that is shifted off Γ. Levels are on a 2×2 one with Γ, which can miss a band's edge, and so are HSE06's energies, as differences from r²SCAN+rVV10's. One-shot HSE06 is HSE06's energy and levels on r²SCAN+rVV10's orbitals, without self-consistency. There is no vibrational energy, substrate or electrode. The learned potential PET-MAD, with an electrostatic term of ours, relaxed 1598 arrangements of a face on 1 cut of the crystal, with the inside held, and then 48 whole films. With its steps, r²SCAN+rVV10 relaxed 3 structures, and this is the lowest that keeps the phase. The others ended +0.06 and +0.24 eV from it. No larger cell was searched, and no other phase unless the film fell into it. Every atom was free, with no symmetry. The other functionals' values are single points on that structure and on its crystal's. By our own marks, a film keeps its phase if at most a twentieth of its middle layers' bonds break, as few are new, and as vectors they lie within 0.35 Å of the crystal's on average. A bond that moves by over 1.2 Å counts as broken.", "known_errors": ["r²SCAN+rVV10's adsorption energies of water, with no vibrations, against 10 heats measured on oxides' powders: 39% off on average (our mark is 25%), and 10 are too large in size; the changes between them are 59% off (mark 50%), and 26 of 33 go the right way. This missed our marks.", "r²SCAN+rVV10's adsorption energies of water and ammonia, with no vibrations, against 6 from thermal desorption off single faces of TiO2 and MgO: 24% off on average (our mark is 25%), and 5 are too large in size; the changes between them are 40% off (mark 50%), and 6 of 6 go the right way. This met our marks.", "r²SCAN+rVV10's surface energies with water, against 7 measured on powders: 62% off on average (our mark is 25%), and 0 are too large in size; the changes between them are 92% off (mark 50%), and 13 of 17 go the right way. This missed our marks.", "The crystals' ionisation energies in HSE06, one-shot or self-consistent, against 9 from photoemission on oxides and GaN: 7% off on average (our mark is 10%), and 3 are too large in size; the changes between them are 71% off (mark 50%), and 24 of 27 go the right way. This missed our marks.", "A search with twice the effort, from another seed, found a lower form, by over 0.02 J/m², in 3 of 34 films with an ending or moved ions that keep their phase. The largest gain was 0.09 J/m², or 8% of their mean surface energy.", "The records give the forms so found, but a film with no such start may have missed as much.", "With hydrogen on the faces, the levels depend on which of several nearly tied arrangements is lowest. In 33 of our first 94 watered films with several forms, those within 0.1 eV of each other differed by over 0.5 eV in the vacuum's step, and by up to 1.9 eV, or 30% of an ionisation energy.", "In PBEsol, Quantum ESPRESSO's energies for each area differ from VASP's by 1.1% on average, in 82 of our bare films.", "On average over the 319 of our bare ZrO2 films that had both, one-shot HSE06 differs from self-consistent HSE06 by 0.2% in the energy for each area, +0.05 eV (+0.6%) in the ionisation energy and +0.12 eV (+2.4%) in the gap."], "doubts": ["Some of these results are doubtful; see the notes after them."], "thickness_at_the_crystal's_density_nm": 1.48, "r²SCAN+rVV10_phase": "Of the 53 bonds that its middle has as cut, it has broken 0, and it has made 0 new. As vectors they lie 0.11 Å from the crystal's. The coordination there is 6.6. So it keeps its phase.", "energies": {"about": "The film's energy over that of its crystal and the gases, for the area of its two faces, so it's their mean. The cell takes up 6 NH3, as free molecules at 0 K.", "excess_energy_J_per_m2": {"r²SCAN+rVV10": 0.482, "r²SCAN": 0.43, "PBEsol": 0.32, "LDA": 0.149, "one-shot HSE06": 0.486, "spread_as_percent_of_the_main_value": 70}, "the_compound's_usual_phase": "monoclinic (P2₁/c)", "the_film's_energy_over_that_phase's_crystal_and_the_gases_meV_per_cation": {"r²SCAN+rVV10": 172.5, "r²SCAN": 172.9, "PBEsol": 143.7, "LDA": 82.7, "one-shot HSE06": 201.1}, "its_own_crystal's_part_of_that_meV_per_cation": {"r²SCAN+rVV10": 34.8, "r²SCAN": 50.0, "PBEsol": 52.3, "LDA": 40.1, "one-shot HSE06": 62.4}, "coverage": "6.56 × (NH3 taken up) per nm²", "energy_of_the_change_from_the_bare_film_eV": {"for": "each (NH3 taken up)", "r²SCAN+rVV10": -1.054, "r²SCAN": -0.874, "PBEsol": -0.925, "LDA": -1.318, "one-shot HSE06": -0.723, "methods_agree_on_the_sign": "yes"}}, "r²SCAN+rVV10_stress": {"about": "The film's stress beyond its crystal's, as the mean of its two faces. It's positive where a face would shrink, and x is along the cell's first axis.", "excess_stress_N_per_m": {"xx": -0.03, "yy": 0.23, "xy": 0.08}}, "r²SCAN+rVV10_polarisation": {"the_crystal's_bound_charge_by_formal_charges": "0.91 e on each face of the cell (32 μC/cm²), positive on the bottom", "cations'_mean_shift_against_the_anions_along_x_y_and_the_normal_A": {"in_the_crystal": [0.205, -0.115, -0.169], "in_the_film's_middle": [0.201, -0.097, -0.063]}, "about_that_shift": "The film's is the crystal's, plus the mean change in each middle cation's offset from the centre of the 8 anions that are its nearest in the unstrained crystal. ", "that_shift_in_the_middle_along_the_crystal's_as_percent_of_it": 75}, "levels_eV": {"the_top's_vacuum_over_the_bottom's": {"r²SCAN+rVV10": 1.31, "r²SCAN": 1.32, "PBEsol": 1.18, "LDA": 1.19}, "about_the_edges": "Against the vacuum beside each face. The film's own edges are its last filled and first empty levels, wherever in the film they lie. The crystal's edges are those of the bulk, placed by the mean potential at the middle layers' cations, so they leave out surface states and confinement.", "the_film's_own_edges": {"r²SCAN+rVV10": {"top": {"ionisation_energy": 4.44, "electron_affinity": 1.9}, "bottom": {"ionisation_energy": 3.13, "electron_affinity": 0.59}, "gap": 2.54}, "one-shot HSE06": {"top": {"ionisation_energy": 5.19, "electron_affinity": 1.97}, "bottom": {"ionisation_energy": 3.88, "electron_affinity": 0.66}, "gap": 3.21}}, "the_crystal's_edges": {"r²SCAN+rVV10": {"top": {"ionisation_energy": 5.28, "electron_affinity": 0.9}, "bottom": {"ionisation_energy": 3.97, "electron_affinity": -0.41}, "gap": 4.39}, "one-shot HSE06": {"top": {"ionisation_energy": 6.03, "electron_affinity": 0.43}, "bottom": {"ionisation_energy": 4.72, "electron_affinity": -0.89}, "gap": 5.6}}, "change_in_the_crystal's_ionisation_energy_from_the_bare_film_as_the_faces'_mean": {"r²SCAN+rVV10": -2.81, "one-shot HSE06": -2.82, "methods_agree_on_the_sign": "yes"}}, "r²SCAN+rVV10_structure": {"about": "Coordinations are Hoppe's effective ones, with their weighted bond lengths. An anion's charge is Bader's, with its hydrogens'. A face's anions are those down to 1.2 Å under its outer layer of cations.", "space_group_within_0.05_A": "P1", "its_cut_leaves_two_like_faces": false, "the_crystal": {"coordination": 6.8, "bond_A": 2.148, "bader_charge_e": 2.68, "anions": ["4 O on 3 cations at 2.12 Å, -1.33 e", "4 O on 4 cations at 2.19 Å, -1.35 e"]}, "layers_of_cations_from_the_top": {"coordination": [6.5, 6.6, 6.6, 6.7, 6.3], "bond_A": [2.154, 2.142, 2.141, 2.143, 2.143], "bader_charge_e": [2.66, 2.68, 2.68, 2.68, 2.65]}, "spacings_between_them_A": [2.963, 2.983, 2.996, 2.889], "their_changes_from_the_crystal's_percent": [-0.1, 0.6, 1.0, -2.6], "each_face's_anions_and_any_foreign_ones_inside": {"top": ["3 NH3 on 1 cation at 2.42 Å, +0.03 e", "2 O on 2 cations at 2.05 Å, -1.30 e", "4 O on 3 cations at 2.13 Å, -1.33 e", "2 O on 4 cations at 2.20 Å, -1.34 e"], "bottom": ["3 NH3 on 1 cation at 2.44 Å, +0.02 e", "2 O on 2 cations at 2.06 Å, -1.31 e", "3 O on 3 cations at 2.14 Å, -1.33 e", "3 O on 4 cations at 2.21 Å, -1.36 e"]}, "cell_A": [[7.175, 0.0, 0.0], [3.572, 6.378, 0.0], [0.0, 0.0, 32.2]], "fractional_positions": {"H": "0.9233 0.1237 0.7828; 0.1556 0.9090 0.7779; 0.3720 0.5480 0.7723; 0.9829 0.5469 0.7713; 0.7439 0.5774 0.7611; 0.5930 0.3271 0.7602; 0.1215 0.1247 0.7552; 0.8036 0.7608 0.7444; 0.3586 0.3595 0.7435; 0.3558 0.8460 0.2550; 0.7495 0.9916 0.2533; 0.8317 0.1608 0.2451; 0.9820 0.5271 0.2438; 0.5234 0.5981 0.2416; 0.5841 0.7803 0.2278; 0.5935 0.2165 0.2257; 0.1881 0.3369 0.2199; 0.9553 0.3443 0.2172", "N": "0.0459 0.0397 0.7630; 0.8624 0.6022 0.7504; 0.4470 0.4378 0.7502; 0.5153 0.7354 0.2501; 0.6957 0.1528 0.2498; 0.0539 0.3700 0.2359", "O": "0.2465 0.2446 0.7202; 0.7253 0.9726 0.7113; 0.3188 0.8473 0.7029; 0.7939 0.3183 0.6987; 0.1338 0.6420 0.6862; 0.6712 0.6755 0.6635; 0.1262 0.1694 0.6514; 0.4979 0.2696 0.6508; 0.9240 0.9474 0.6273; 0.3992 0.6391 0.6164; 0.9878 0.5341 0.6129; 0.4697 0.9876 0.6100; 0.8016 0.3315 0.5904; 0.3283 0.3522 0.5697; 0.7876 0.8625 0.5614; 0.1742 0.9469 0.5585; 0.5890 0.6345 0.5332; 0.0563 0.3253 0.5234; 0.6455 0.2237 0.5200; 0.1307 0.6728 0.5188; 0.4610 0.0170 0.4994; 0.9880 0.0344 0.4772; 0.4427 0.5456 0.4680; 0.8384 0.6351 0.4652; 0.2414 0.3141 0.4412; 0.7121 0.0158 0.4326; 0.3069 0.9059 0.4290; 0.7916 0.3627 0.4245; 0.1253 0.7103 0.3981; 0.6451 0.7311 0.3848; 0.4724 0.3271 0.3786; 0.1176 0.2008 0.3740; 0.8598 0.0205 0.3490; 0.9788 0.5610 0.3429; 0.4254 0.6361 0.3348; 0.4707 0.0435 0.3279; 0.7956 0.3904 0.3040; 0.2898 0.4204 0.2915; 0.1399 0.9850 0.2870; 0.8676 0.7691 0.2776", "Zr": "0.9848 0.9866 0.6892; 0.9953 0.4544 0.6834; 0.4767 0.5362 0.6811; 0.4623 0.0179 0.6799; 0.6630 0.6709 0.5957; 0.6457 0.1634 0.5940; 0.1432 0.2088 0.5892; 0.1267 0.7021 0.5868; 0.3220 0.3532 0.5026; 0.3079 0.8462 0.5004; 0.7991 0.8963 0.4977; 0.7881 0.3881 0.4943; 0.9755 0.0391 0.4099; 0.9809 0.5142 0.4075; 0.4621 0.5906 0.4058; 0.4554 0.0631 0.3996; 0.5820 0.2893 0.3191; 0.0981 0.7591 0.3176; 0.6725 0.7135 0.3176; 0.1324 0.2488 0.3097"}}, "notes_on_the_results": {"doubts": ["The first empty level of the film lies so near the vacuum's that it may be a state of the vacuum.", "By formal charges, the crystal's polarisation and any moved ions leave over 11 μC/cm² on each face. So its energy and stress include those of the field and the changed polarisation throughout it, and aren't its faces' own."]}, "run_times": ["a crystal's r²SCAN+rVV10 relaxation in VASP, with steps from PET-MAD, 2 runs (12 atoms): 274 to 1,361 s each on 16 vCPUs (AMD EPYC).", "a search of the faces with the learned potential PET-MAD, 5 runs (60 to 84 atoms): 288 to 1,720 s each on 16 vCPUs (AMD EPYC, Intel Xeon).", "a film's r²SCAN+rVV10 relaxation in VASP, with steps from PET-MAD, 7 runs (60 to 84 atoms): 636 to 2,387 s each on 16 vCPUs (AMD EPYC, Intel Xeon).", "relaxations with the learned potential PET-MAD, 2 runs (60 to 84 atoms): 94 to 103 s each on 8 vCPUs (AMD EPYC, Intel Xeon).", "a film's single points in VASP, in r²SCAN+rVV10, r²SCAN, PBEsol and the LDA, with Bader's charges by critic2, 2 runs (60 to 84 atoms): 1,926 to 2,123 s each on 16 vCPUs (AMD EPYC, Intel Xeon).", "a film's one-shot HSE06 single point in VASP, after one in r²SCAN+rVV10 (84 atoms): 931 s on 32 vCPUs (AMD EPYC).", "a crystal's single points in VASP, in r²SCAN+rVV10, r²SCAN, PBEsol and the LDA, with Bader's charges by critic2 (12 atoms): 209 s on 8 vCPUs (Intel Xeon).", "a crystal's one-shot HSE06 single point in VASP, after one in r²SCAN+rVV10, 3 runs (12 atoms): 171 to 297 s each on 8 vCPUs (AMD EPYC).", "a crystal's single points in VASP, in r²SCAN+rVV10, r²SCAN, PBEsol and the LDA, with Bader's charges by critic2, 2 runs (12 atoms): 179 to 240 s each on 16 vCPUs (AMD EPYC).", "a film's one-shot HSE06 single point in VASP, after one in r²SCAN+rVV10 (60 atoms): 1,203 s on 16 vCPUs (AMD EPYC).", "a molecule's r²SCAN+rVV10 relaxation in VASP, and its single points in the other functionals (4 atoms): 344 s on 16 vCPUs (Intel Xeon)."]}